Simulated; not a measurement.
{"formula": "Rb3LaSb2O8", "space_group": "P-3m1", "property": "electric field gradients and quadrupole couplings", "method": {"name": "r²SCAN", "program": "dft", "known_error": "In our tests on 74 crystals, 83 quadrupole couplings of various elements lay typically 10% from the measured ones, and within 25% four times in five, though small ones can be far off."}, "notes": ["The gradients are for atoms at rest. Vzz is the tensor's principal value of largest size. A coupling is the size of eQVzz/h, for the isotope's tabulated quadrupole moment Q (Stone, IAEA, INDC(NDS)-0833, 2021). A site's number counts its element's sites in the structure's order.", "Spin–orbit coupling is left out, which can move the gradients at and beside Sb. In our tests it moved some heavy elements' by next to nothing, and Bi's in Bi₂Se₃ by over half.", "The remaining notes are on the crystal's structure and ground state.", "The gap in r²SCAN is typically 20 to 30% too narrow, by our tests."], "values": {"sites": {"Rb1": {"Vzz_1e21_V_per_m2": -2.18, "asymmetry": 0.0, "isotope": "87Rb", "quadrupole_coupling_size_MHz": 7.02, "highest_NQR_line_MHz": 3.51}, "Rb2": {"Vzz_1e21_V_per_m2": -2.58, "asymmetry": 0.0, "isotope": "87Rb", "quadrupole_coupling_size_MHz": 8.34, "highest_NQR_line_MHz": 4.17}, "La": {"Vzz_1e21_V_per_m2": -3.39, "asymmetry": 0.0, "isotope": "139La", "quadrupole_coupling_size_MHz": 16.9, "highest_NQR_line_MHz": 3.62}, "Sb": {"Vzz_1e21_V_per_m2": -13.0, "asymmetry": 0.0, "Vzz_axis": "along c (towards a neighbouring O)", "isotope": "121Sb", "quadrupole_coupling_size_MHz": 170, "highest_NQR_line_MHz": 51.1}, "O1": {"Vzz_1e21_V_per_m2": 13.6, "asymmetry": 0.0, "isotope": "17O", "quadrupole_coupling_size_MHz": 8.4, "highest_NQR_line_MHz": 2.52}, "O2": {"Vzz_1e21_V_per_m2": 10.2, "asymmetry": 0.02, "isotope": "17O", "quadrupole_coupling_size_MHz": 6.33, "highest_NQR_line_MHz": 1.9}}}, "structure": {"cell": {"a": 6.299, "c": 8.021}, "sites": [["Rb", "1a", 0, 0, 0], ["Rb", "2d", "1/3", "2/3", 0.3304], ["La", "1b", 0, 0, 0.5], ["Sb", "2d", "1/3", "2/3", 0.7762], ["O", "2d", "1/3", "2/3", 1.0057], ["O", "6i", 0.1749, 0.8251, 0.6793]], "relaxed_in": "r²SCAN", "starting_structure": "a calculated one from the Alexandria database"}, "ground_state": {"method": "r²SCAN", "program": "dft", "energy_above_hull_meV_per_atom": 59, "magnetic_order": "none"}, "notes_on_the_results": {"notes": ["By Löwdin's projections, Sb's p orbital along the axis of Vzz holds 0.62 electrons, and the two across it 0.63 each on average. These counts move charge from anions to cations, so they compare only between sites with like neighbours, and to about 0.03 electron. In our tests an imbalance of under 0.2 electron followed the gradient poorly."]}, "run_times": {"this_property": ["r²SCAN single point with electric field gradients (14 atoms, 144 k-points): 19 s on 4 vCPUs (Intel Xeon).", "r²SCAN single point (14 atoms, 144 k-points): 22 s on 4 vCPUs (Intel Xeon).", "Together these used 2.7 vCPU-minutes."]}}